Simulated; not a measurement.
{"step": "Ir(C2H5)F5* + H* → IrF5* + C2H6*", "face": "IrAl(110)", "about": "Part of a network of reactions for the thermal atomic layer deposition of IrAl on itself. The slab was cut from the crystal at rev-vdW-DF2's lattice (a = 3.006 Å), and is 6.5 Å thick, with its lowest 50% of atoms held and Al and Ir outermost. In rev-vdW-DF2 it had the lowest surface energy, by only 1 to 3%, of 8 endings of 5 low-index faces that aren't polar, each in its smallest cell, at chemical potentials midway between those of the film's equilibria with its two neighbouring solids. In rev-vdW-DF2's tests of this slab with Cl, CO and an adatom, a finer k-mesh than the energies' moved an energy of adsorption by up to 0.04 eV (2.2%), a wider cell (where the site was the same) by 0.02 eV (1.0%), and more held layers by 0.08 eV (4.1%), where the percentages are of those energies' mean size.", "method": "Plane-wave PAW DFT in our DFT code. rev-vdW-DF2 made the structures and vibrations, from starts that learned potentials proposed, and r²SCAN+rVV10, optB88-vdW and RPBE are single points on those structures. optB88-vdW is close kin to rev-vdW-DF2, so their agreement shows little, and RPBE has no dispersion, so it binds large fragments too weakly. A star marks what is adsorbed. Each fragment is alone in its cell on a clean face, where a film that grows is crowded and rough. Energies are electronic, with no zero-point energy unless they say so. The slab is Al32Ir32, with its lowest 32 atoms held, in a cell of 1.02 nm² by 25 Å, with a dipole correction. Its k-mesh is 2×2 shifted for structures and 3×3 for energies, which are extrapolated from a Gaussian smearing of 0.2 eV. Each energy had a search for lower electronic states. rev-vdW-DF2's also tested for a magnet, and the other methods have spin only where it found one. Wavenumbers are with the slab held still, so by the reduced mass the stretch of a bond to one of its atoms is too low, by up to about half where that atom is much the lighter. Reactants and products are each at their lowest found, and apart, from runs that aren't among those timed here. Atoms count as bonded within 1.22 times the sum of their covalent radii plus 0.1 Å, and hollows of different stacking aren't told apart.", "search": "The learned potential PET-MAD began 36 scans and 80 guesses with the bonds half made, and refined the lowest. Another learned potential climbed from 32 copies of the lowest tops. DFT tried 1 of the lowest paths, and a lower one may exist. Moves between sites and conformers are taken to be faster than the step. One calculator jumped between all these structures, which is the likely cause of any warning on its trajectory's energy.", "known_errors": ["Against 15 barriers of small molecules on Ru, Rh, Ir and NiAl, derived from measurements (three are those of functionals that match molecular beams, one of them RPBE), the mean absolute error was 0.41 eV (46% of the mean size) in rev-vdW-DF2, 0.50 (55%) in r²SCAN+rVV10, 0.35 (39%) in optB88-vdW and 0.16 (18%) in RPBE. On average rev-vdW-DF2 put the 7 from the gas 0.56 eV (77%) too low, the 5 splittings on the surface 0.29 eV (31%) too low and the 3 recombinations 0.28 eV (22%) too high. In rev-vdW-DF2, 29 differences between them of over 0.2 eV (0.87 on average) were 58% off, and 86% had the right sign. So rev-vdW-DF2 missed our pass mark (0.2 eV and 25%, with differences under 50% off and 85% right in sign). RPBE met it. Trends between faces are barely tested. No measured case had a halogen, a precursor or a large ligand, or was on Mo or a silicide.", "In all 26 whole reactions that were checked against tabulated enthalpies (of metal halides, carbonyls and RuO₄), all four methods put the way from the gaseous precursor to the film too far uphill, by a mean 1.6 to 1.9 eV a molecule (47% to 57% of the mean size). Their spread doesn't show this error, and how it's shared among the steps is unknown.", "A random 162 steps were searched again on PET-MAD alone, about three times as hard and from another seed. In rev-vdW-DF2 its top was over 0.1 eV lower (about 14% of a typical barrier) in 24, and that much higher in 11. Only 10 of the lower ones were converged saddles that lead to the products, and those were at most 0.5 eV lower.", "As a test of the program alone, VASP made r²SCAN+rVV10 single points on the same structures for 1099 steps of smaller fragments without spin. Its barriers differed from our DFT code's by a mean 0.004 eV (0.6% of their mean size), and by at most 0.03."], "outcome": "On the lowest proposed path DFT couldn't converge this step's saddle, so the barrier is only an estimate, which may be too high or too low. The top is no stationary point: DFT relaxed it with its reacting coordinates held where PET-MAD's path was highest, and with springs on any other bond within the adsorbate that was about to part. ", "reaction_energy_eV": {"rev-vdW-DF2": -1.08, "r²SCAN+rVV10": -0.83, "optB88-vdW": -1.17, "RPBE": -1.0, "range": "0.34 eV, 33% of their mean size (0.34 eV without RPBE)", "signs": "agree"}, "in_rev-vdW-DF2": {"apart": {"Ir(C2H5)F5*": "F to 1 Al (×2); F to 1 Ir", "H*": "H to 1 Ir", "IrF5*": "Ir to 1 Ir; F to 1 Al (×4)", "C2H6*": "no bond to the slab"}, "at_the_top": {"bonds_to_the_slab_Å": {"Ir1–Ir(s)": [2.64], "F10–Al(s)": [1.78], "F11–Al(s)": [1.76], "F12–Al(s)": [1.77], "H14–Ir(s)": [1.69]}, "own_bonds_Å": {"C2–C5": 1.48, "Ir1–F9": 1.92, "Ir1–F10": 2.13, "Ir1–F11": 2.25, "Ir1–F12": 2.24, "Ir1–F13": 1.91}, "bader_charge_e": -1.95, "bader_charges_e": {"Ir1": 1.35, "C2": -0.07, "C5": 0.04, "F9": -0.52, "F10": -0.8, "F11": -0.81, "F12": -0.8, "F13": -0.55}, "work_function_eV": {"clean": 5.22, "with_it": 5.83}, "d_band_centre_of_the_bonded_atoms_when_clean_eV": -1.69, "largest_move_of_a_slab_atom_Å": 0.31, "wavenumbers_cm-1": "217i 13i 54 58 73 94 99 126 139 170 181 193 203 224 238 257 267 279 340 458 470 479 483 544 569 581 627 804 867 987 1082 1170 1330 1386 1410 1430 1677 2878 2979 3018 3039 3118", "structure_Å": "Ir1 0.00 0.00 2.37; C2 -0.89 -2.33 3.36; H3 -0.47 -3.16 2.79; H4 -0.22 -2.04 4.18; C5 -2.33 -2.31 3.69; H6 -2.64 -1.36 4.14; H7 -2.49 -3.11 4.45; H8 -2.98 -2.55 2.83; F9 -0.81 0.86 3.88; F10 -2.09 0.04 1.94; F11 -0.13 2.22 1.97; F12 1.26 -1.78 1.86; F13 1.77 0.34 2.99; H14 -1.17 -2.25 1.48; Ir(s) 0.34 0.16 -0.25; Al(s) -2.31 0.12 0.18; Al(s) -0.51 2.63 0.31; Al(s) 1.23 -2.32 0.18; Ir(s) -1.38 -2.34 -0.19"}}, "run_times": ["a search for a fragment's poses with the learned potential PET-MAD (77 atoms): 630 s on 16 vCPUs (AMD EPYC).", "a search for a step's saddles with the learned potential PET-MAD (78 atoms): 2,288 s on 16 vCPUs (AMD EPYC).", "rev-vdW-DF2 search for a saddle and its ends in our DFT code, with the learned potential PET-MAD choosing the steps (78 atoms): 1,016 s on 16 vCPUs (AMD EPYC).", "rev-vdW-DF2 relaxation of a slab in our DFT code (64 atoms): 18 s on 16 vCPUs (AMD EPYC).", "rev-vdW-DF2 single point on a slab in our DFT code, with a search for lower electronic states, 3 runs (64 to 78 atoms): 13 to 674 s each on 16 vCPUs (AMD EPYC, Intel Xeon).", "r²SCAN+rVV10 single point on a slab in our DFT code, with a search for lower electronic states, 2 runs (64 to 78 atoms): 79 to 220 s each on 16 vCPUs (AMD EPYC, Intel Xeon).", "optB88-vdW single point on a slab in our DFT code, with a search for lower electronic states, 2 runs (64 to 78 atoms): 30 to 35 s each on 16 vCPUs (AMD EPYC).", "RPBE single point on a slab in our DFT code, with a search for lower electronic states, 2 runs (64 to 78 atoms): 19 to 71 s each on 16 vCPUs (AMD EPYC, Intel Xeon).", "searches for saddles and their ends with a learned potential, and not DFT (78 atoms): 25 s on one shared H100.", "rev-vdW-DF2 force constants of an adsorbate by finite differences in our DFT code, 3 runs (78 atoms): 1,254 to 2,280 s each on 16 vCPUs (Intel Xeon)."]}